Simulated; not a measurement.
{"formula": "RbNaSe3", "space_group": "Cmc2_1", "property": "orbital make-up of the electronic states", "method": {"name": "r²SCAN+rVV10, with Löwdin's projections of the states", "program": "our DFT code", "known_error": "In our tests on 61 crystals, our DFT code and VASP agreed within 0.05 eV on a centre and 1 point on a share nine times in ten, but another choice of orbitals often changes a share by 10 to 60% of itself, and typically moves a centre by 0.1 eV, or by 0.3 for an early metal's d and 0.7 for a metal's p."}, "notes": ["Our DFT code projects the states on free atoms' orbitals, made orthogonal by Löwdin's method, and our own script averages over energy, so counts and shares are approximate.", "A shell's centre is the mean energy of the middle 80% of its filled states, over all its element's atoms, and its marks are the means around their 10% and 90% points. Its count includes its share of the bonds, so a formally empty shell has one too.", "Energies are from the valence-band top, and states are counted down to −17 eV. A shell may have gaps between its marks, so its centre is a mean and needn't be a level. Weight in a distant band can pull a mark far out, and the centre too.", "The shares of the highest filled and the lowest empty state are means over any states that are degenerate with them. Those within 0.3 eV can differ, since a flatter band nearby can outweigh that state.", "The rest of the states lies in shells that aren't named, such as most elements' outer s, or in no orbital, as between the atoms. Most metals' empty p shells aren't projected on, so their neighbours' counts and shares take in part of that weight.", "These states are calculated without spin–orbit coupling, which would split Rb 4p and Se 4p.", "The remaining notes are on the crystal's structure and ground state.", "The gap in r²SCAN+rVV10 is typically 20 to 30% too narrow, by our tests."], "values": {"filled_shells": {"Rb 4p": {"electrons_per_atom": 6.0, "centre_eV": -10.88, "lower_mark_eV": -11.1, "upper_mark_eV": -10.6}, "Se 4p": {"electrons_per_atom": 4.5, "centre_eV": -2.27, "lower_mark_eV": -5.4, "upper_mark_eV": -0.3}}, "shares_within_0.3_eV_of_the_valence_band_top_percent": {"Se 4p": 95, "the rest": 5}, "shares_within_0.3_eV_of_the_conduction_band_bottom_percent": {"Se 4p": 79, "the rest": 21}, "shares_of_the_highest_filled_state_percent": {"Se 4p": 96, "the rest": 4}, "shares_of_the_lowest_empty_state_percent": {"Se 4p": 77, "the rest": 23}}, "structure": {"cell": {"a": 7.569, "b": 9.775, "c": 7.908}, "sites": [["Rb", "4a", 0, 0.0094, 0], ["Na", "4a", 0, 0.3661, 0.0467], ["Se", "4a", 0, 0.332, 0.5853], ["Se", "8b", 0.2427, 0.2779, 0.7658]], "relaxed_in": "r²SCAN+rVV10", "starting_structure": "a calculated one, made by putting other elements into a structure from the Materials Project or the Crystallography Open Database and relaxing it with the learned potential PET-OMat"}, "ground_state": {"method": "r²SCAN+rVV10", "program": "our DFT code", "energy_above_hull_meV_per_atom": 24, "magnetic_order": "none"}, "notes_on_the_results": {"notes": ["The highest energy at which Rb 4p holds most of the states is −10.64 eV, with no empty range between that and the next filled states."]}, "run_times": {"this_property": ["Our DFT code, r²SCAN+rVV10 single point with density of states (10 atoms, 100 k-points, 700-point k-mesh for the density of states): 52 s on 16 vCPUs (Intel Xeon)."]}}